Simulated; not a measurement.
{"formula": "MnFe2Ga3", "space_group": "Cmmm", "property": "magnetocrystalline anisotropy and orbital moments", "method": {"name": "r²SCAN with spin–orbit coupling, in the projected form, by second variation, summed by tetrahedra", "program": "dft", "known_error": "On 20 ferromagnetic metals in our tests, given their measured structures and orders, it had the measured easy direction for 16 and the anisotropy constant within a factor of two for 10, but another order can reverse its sign. r²SCAN has no unique form for spins that can tilt. On 60 random magnets with small cells, in the DFT code but with smearing, older PAW data and coarser k-meshes, the spin–orbit part in its multicollinear form, which we trust less, differed from the projected form's by a median of 21%, and had the other sign for 6. In the projected form, second variation came within 10% of self-consistent runs for 56 of the 58 of those that had both."}, "notes": ["The anisotropy is for 0 K, and includes the dipolar energy. We haven't tested the orbital moments against measurements.", "The remaining notes are on the crystal's structure and ground state.", "r²SCAN puts the magnetic metals Cr, Fe and Co too low in energy beside many of their compounds, so one that has been made can seem unstable, most of all where that element is among its competing phases.", "r²SCAN can give a metal moments that are too large, or that the real one lacks, and can choose the wrong order."], "caution": "Some of these results are doubtful; see the notes after them.", "values": {"anisotropy_constant_MJ_per_m3": 0.024, "anisotropy_energy_meV_per_magnetic_atom": 0.0039, "hard_axis": "c", "direction_is_clear_of_the_k_point_error": false, "orbital_moments_μB": {"spins along a": {"Mn": 0.015, "Fe": 0.058}, "spins along b": {"Mn": 0.015, "Fe": 0.057}}}, "structure": {"cell": {"a": 3.744, "b": 11.332, "c": 3.743}, "sites": [["Mn", "2a", 0, 0, 0], ["Fe", "4i", 0, 0.3296, 0], ["Ga", "2c", 0.5, 0, 0.5], ["Ga", "4j", 0, 0.167, 0.5]], "relaxed_in": "r²SCAN", "starting_structure": "a calculated one from the Alexandria database"}, "ground_state": {"method": "r²SCAN", "program": "dft", "energy_above_hull_meV_per_atom": 9, "magnetic_order": "antiferromagnetic"}, "notes_on_the_results": {"notes": ["In the calculated order, spins are parallel out to 2.69 Å, and opposed in half of the Fe–Fe pairs at 3.74 Å and in half of the Mn–Mn pairs at 3.74 Å. The real crystal's pattern can be another.", "Spin–orbit coupling is added to the collinear state by second variation. In r²SCAN the spin moments within atomic spheres are Mn ±3.28, Fe ±2.68 μB. The magnetic atoms are taken to be those of Mn and Fe.", "The easiest direction comes out as a. Spins along b cost 0.0039 meV per magnetic atom more, and along c, the hardest, 0.1937. The barrier between the first two is K = 0.024 MJ/m³, to within about 0.019 from the k-points and how they are summed. K is too near its error, so which direction is easier isn't settled.", "In meV per magnetic atom, the energy along b less that along a is made of +0.0005 from spin–orbit coupling in second variation with smearing, +0.0039 from removing the smearing and −0.0005 from the dipolar fields between the atoms (without a sample's shape). Half the change in each element's spin–orbit energy is Mn +0.0063, Fe −0.0032, Ga −0.0021. That splits what two elements cause together equally between them, and would add up to the first part if second order were exact. The shares leave out what removing the smearing adds, so they are at best a rough guide to which element causes the anisotropy.", "Orbital moments are means over a site's atoms, projected on orthogonalised (Löwdin) atomic orbitals, in second variation, and positive where parallel to the atom's spin.", "The elements' parts nearly cancel, so second variation may be far off a self-consistent result.", "The dipolar part is summed over the spin density of the run without spin–orbit coupling. It leaves out each atom's field on itself, taking an atom to be all the points that lie nearest to it.", "In its projected form, r²SCAN sees the spin density only along the direction that is being tested, so a tilt of the spins away from that direction has no exchange field.", "The finest k-mesh has 2,400 points. The directions' energies are summed on it by tetrahedra, which have no smearing but converge more slowly with the k-mesh. The density, the spin and orbital moments and the elements' shares have a Gaussian smearing of 0.1 eV. The PAW data and the cutoff, of 561 eV, are the defaults of the DFT code."]}, "run_times": {"this_property": ["r²SCAN single point (12 atoms, 300 k-points, spin-polarised): 15 s on 8 vCPUs (Intel Xeon).", "NumPy and SciPy, dipolar sum over the spin density: 4 s on 8 vCPUs (Intel Xeon).", "r²SCAN single point with force-theorem magnetic anisotropy, continued from the converged state (12 atoms, 300 k-points, 2,400-point k-mesh for the non-self-consistent bands, spin-polarised): 3.6 min on 8 vCPUs (Intel Xeon).", "Together these used 31 vCPU-minutes."]}}